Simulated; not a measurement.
{"formula": "Y3ZrSb4", "space_group": "Cmmm", "property": "plasma frequency and Fermi velocity", "method": {"name": "r²SCAN+rVV10", "program": "The DFT code and BoltzTraP2 26.3.1", "known_error": "In our tests on 28 metals, its plasma frequencies missed the measured ones by 13% in the median and were mostly too high, most of all in the magnets Fe and FeSn, at 1.7 and 2.6 times the measured."}, "notes": ["BoltzTraP2 interpolated the bands from 1024 irreducible k-points. The sums over the Fermi surface are at 300 K, without spin–orbit coupling. The plasma frequency is Drude's, unscreened. All electrons are taken to have one mean free path λ, which isn't calculated. Correlations that make electrons heavier are left out."], "structure": {"cell": {"a": 8.618, "b": 12.156, "c": 4.288}, "sites": [["Y", "2a", 0, 0, 0], ["Y", "4f", 0.25, 0.25, 0.5], ["Zr", "2b", 0.5, 0, 0], ["Sb", "4h", 0.26, 0, 0.5], ["Sb", "4i", 0, 0.2552, 0]], "relaxed_in": "r²SCAN+rVV10", "starting_structure": "a calculated one from the Alexandria database"}, "values": {"plasma_frequency_eV": 3.5, "rms_fermi_velocity_1e5_m_per_s": 6.8, "resistivity_times_mean_free_path_1e-16_ohm_m2": 27.6, "lowest_plasma_frequency_eV": 3.38, "highest_plasma_frequency_eV": 3.56, "resistivity_times_mean_free_path_along_best_axis_1e-16_ohm_m2": 26.5, "resistivity_times_mean_free_path_along_worst_axis_1e-16_ohm_m2": 28.6}, "ground_state": {"method": "r²SCAN+rVV10", "program": "dft", "energy_above_hull_meV_per_atom": 36, "magnetic_order": "none"}, "notes_on_the_results": {"notes": ["The plasma frequency is 3.56 eV along c, 3.55 along b and 3.38 along a, with a root mean square of 3.50. On their own k-mesh, these sums have 0.28 states per eV and atom at the Fermi level.", "The resistivity times λ is 26.5 × 10⁻¹⁶ Ω m² along c, 27.8 along b and 28.6 along a, with a harmonic mean of 27.6."]}, "run_times": {"this_property": ["r²SCAN+rVV10 single point with band energies, 7 runs (8 atoms, 224 k-points): from 8 s (bands at 64 k-points) to 24 s (bands at 1,024 k-points) on 16 vCPUs (AMD EPYC), summing to 96 s.", "BoltzTraP2, band interpolation and Boltzmann transport, 4 runs (8 atoms, 6 bands): from 5 s (64 irreducible k-points) to 10 s (1,024 irreducible k-points) on 4 vCPUs (AMD EPYC), summing to 25 s.", "Together these used 27 vCPU-minutes."]}}